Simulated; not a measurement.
{"formula": "AgSb(SO4)2", "space_group": "R-3", "property": "band gap", "method": {"name": "HSE06, without phonons or spin–orbit coupling, but for the values that name the coupling", "program": "dft"}, "notes": ["HSE06's band edges were sought on its k-mesh, at points where the ground state's bands lie at or near their edges, and where its own levels pointed to a narrower gap. So a place that symmetry doesn't fix is usually taken from those bands, and is only rough.", "The change that spin–orbit coupling makes to the gap is from HSE06 made self-consistent with it.", "Coordinates of k are in the reciprocal axes of the conventional cell."], "values": {"band_gap_eV": 4.76, "gap_type": "indirect", "valence_top_at": "near k = (0.03, 0.33, 1)", "conduction_bottom_at": "zone-boundary point k = (0, 0, 1.5)", "least_direct_gap_eV": 4.91, "least_direct_gap_at": "zone-boundary point k = (0, 0, 1.5)", "band_gap_with_spin_orbit_eV": 4.67, "least_direct_gap_with_spin_orbit_eV": 4.83}, "structure": {"cell": {"a": 4.975, "c": 21.549}, "sites": [["Ag", "3a", 0, 0, 0], ["Sb", "3b", 0, 0, 0.5], ["S", "6c", 0, 0, 0.2548], ["O", "6c", 0, 0, 0.3219], ["O", "18f", 0.017, 0.2899, 0.7699]], "relaxed_in": "r²SCAN", "starting_structure": "a calculated one from the Alexandria database"}, "ground_state": {"method": "r²SCAN", "program": "dft", "energy_above_hull_meV_per_atom": 52, "band_gap_eV": 3.74, "band_gap_with_spin_orbit_eV": 3.67, "magnetic_order": "none"}, "notes_on_the_results": {"on_the_method": {"known_error": "In our tests on crystals other than halides to which it gave 4 to 6 eV, HSE06 missed 14 measured band gaps by 0.4 eV on average, nearly always too narrow, and 28 edges of absorption by as much, either way."}}, "run_times": {"this_property": ["HSE06 single point with band energies, 2 runs (12 atoms): 11 s (32 k-points, bands at 1 k-point) and 13 s (25 k-points, bands at 2 k-points) on 16 vCPUs (AMD EPYC).", "HSE06+SOC single point with band energies (12 atoms, 25 k-points, bands at 2 k-points): 56 s on 16 vCPUs (AMD EPYC).", "Together these used 21 vCPU-minutes."]}}